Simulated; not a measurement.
{"formula": "BaAl2GeS6", "space_group": "P1", "property": "electric field gradients and quadrupole couplings", "method": {"name": "r²SCAN", "program": "dft", "known_error": "In our tests on 74 crystals, 83 quadrupole couplings of various elements lay typically 10% from the measured ones, and within 25% four times in five, though small ones can be far off."}, "notes": ["The gradients are for atoms at rest. Vzz is the tensor's principal value of largest size. A coupling is the size of eQVzz/h, for the isotope's tabulated quadrupole moment Q (Stone, IAEA, INDC(NDS)-0833, 2021). A site's number counts its element's sites in the structure's order.", "The remaining notes are on the crystal's structure and ground state.", "The gap in r²SCAN is typically 20 to 30% too narrow, by our tests."], "caution": "Some of these results are doubtful; see the notes after them.", "values": {"sites": {"Ba": {"Vzz_1e21_V_per_m2": 1.17, "asymmetry": 0.64, "isotope": "137Ba", "quadrupole_coupling_size_MHz": 6.69, "highest_NQR_line_MHz": 3.57}, "Al1": {"Vzz_1e21_V_per_m2": -1.2, "asymmetry": 0.95, "Vzz_axis": "at 32° to its shortest bond (to S)", "isotope": "27Al", "quadrupole_coupling_size_MHz": 4.27, "highest_NQR_line_MHz": 1.14}, "Al2": {"Vzz_1e21_V_per_m2": -0.98, "asymmetry": 0.48, "Vzz_axis": "at 27° to its shortest bond (to S)", "isotope": "27Al", "quadrupole_coupling_size_MHz": 3.46, "highest_NQR_line_MHz": 0.997}, "Ge": {"Vzz_1e21_V_per_m2": 1.61, "asymmetry": 0.42, "isotope": "73Ge", "quadrupole_coupling_size_MHz": 7.63, "highest_NQR_line_MHz": 1.25}, "S1": {"Vzz_1e21_V_per_m2": -5.99, "asymmetry": 0.75, "isotope": "33S", "quadrupole_coupling_size_MHz": 10.1, "highest_NQR_line_MHz": 5.48}, "S2": {"Vzz_1e21_V_per_m2": 14.0, "asymmetry": 0.56, "isotope": "33S", "quadrupole_coupling_size_MHz": 23.5, "highest_NQR_line_MHz": 12.3}, "S3": {"Vzz_1e21_V_per_m2": 5.54, "asymmetry": 0.76, "isotope": "33S", "quadrupole_coupling_size_MHz": 9.29, "highest_NQR_line_MHz": 5.08}, "S4": {"Vzz_1e21_V_per_m2": 13.2, "asymmetry": 0.69, "isotope": "33S", "quadrupole_coupling_size_MHz": 22.2, "highest_NQR_line_MHz": 11.9}, "S5": {"Vzz_1e21_V_per_m2": 13.3, "asymmetry": 0.57, "isotope": "33S", "quadrupole_coupling_size_MHz": 22.2, "highest_NQR_line_MHz": 11.7}, "S6": {"Vzz_1e21_V_per_m2": 13.5, "asymmetry": 0.51, "isotope": "33S", "quadrupole_coupling_size_MHz": 22.7, "highest_NQR_line_MHz": 11.8}}}, "structure": {"cell": {"a": 6.237, "b": 6.273, "c": 6.379, "alpha": 99.54, "beta": 102.23, "gamma": 99.3}, "sites": [["Ba", "1a", 0, 0, 0], ["Al", "1a", 0.2039, 0.4771, 0.5888], ["Al", "1a", 0.4669, 0.6142, 0.1742], ["Ge", "1a", 0.6193, 0.1909, 0.4481], ["S", "1a", 0.1377, 0.5661, 0.2599], ["S", "1a", 0.2957, 0.1409, 0.5404], ["S", "1a", 0.4289, 0.7396, 0.8628], ["S", "1a", 0.5686, 0.2819, 0.1229], ["S", "1a", 0.7464, 0.8777, 0.4145], ["S", "1a", 0.8879, 0.4154, 0.7156]], "relaxed_in": "r²SCAN", "starting_structure": "a guess, made by putting other elements into another crystal's structure, and relaxing or resizing it with learned potentials"}, "ground_state": {"method": "r²SCAN", "program": "dft", "energy_above_hull_meV_per_atom": 6, "magnetic_order": "none"}, "notes_on_the_results": {"notes": ["By Löwdin's projections, Al1's p orbital along the axis of Vzz holds 0.57 electrons, and the two across it 0.53 each on average; Al2's p orbital along the axis of Vzz holds 0.56 electrons, and the two across it 0.54 each on average. These counts move charge from anions to cations, so they compare only between sites with like neighbours, and to about 0.03 electron. In our tests an imbalance of under 0.2 electron followed the gradient poorly.", "Where the asymmetry is near 1, Vzz's sign and axis say little."]}, "run_times": {"this_property": ["r²SCAN single point with electric field gradients (10 atoms, 180 k-points): 10 s on 16 vCPUs (AMD EPYC).", "r²SCAN single point (10 atoms, 180 k-points): 12 s on 16 vCPUs (AMD EPYC).", "Together these used 5.9 vCPU-minutes."]}}